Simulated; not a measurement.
{"formula": "HgIn2Te4", "space_group": "I-42m", "property": "relaxed structure and ground state", "method": {"name": "r²SCAN+D4", "program": "dft", "in_general": "The crystal is relaxed with density functional theory in a plane-wave PAW code, using r²SCAN+D4, with spin. That is r²SCAN, a meta-GGA functional, with the D4 correction for dispersion forces. DFT starts from a learned potential's guess (PET-MAD or PET-OMat) where that lies near the starting structure, and from the starting structure too where the guess goes far. A few collinear magnetic orders are tried wherever a moment survives, and the relaxation keeps the starting symmetry unless such an order lowers it. All this is at 0 K, for perfectly ordered crystals, without zero-point energy, spin–orbit coupling or a Hubbard U. D4 adds an attraction between pairs of atoms, whose strength goes by their elements, their numbers of neighbours and their estimated charges, and a term for triples. For many elements the pairs' strength can change abruptly with the number of neighbours, which put steps of up to 40 meV per atom in the energies of their measured crystals as we scaled the cells. Such steps turned up with Be, Na, Mg, K, Ca, Cr, Mn, Fe, Co, Ni, Rb, Sr, Tc, Ru, Pd, In, Sn, Cs, Ba, Eu, Re, Os, Tl and Pb, though seldom with some of them. Smaller ones, of up to about 7 meV per atom, also turned up with some of the other elements, most often Mo and W.", "caveats": ["Spin–orbit coupling, which is left out, may narrow this gap. In our tests on 257 tellurides, pooled over methods from PBE and r²SCAN to hybrids and G₀W₀, it took 0.2 eV off the gap in the median, and up to 0.6.", "Two orderings of Hg and In have been reported. This is the one in I-42m, and the one in I-4 is calculated apart."]}, "notes": ["The dispersion term of r²SCAN+D4 can change abruptly with an atom's number of neighbours. As we scaled measured crystals' cells, this put steps of up to 8 meV per atom in the energies of some with In. We didn't check this crystal or its elements' references for such a step. One could make its cell and energy wrong."], "values": {"volume_Å3_per_atom": 35.34, "density_g_per_cm3": 6.31, "formation_energy_eV_per_atom": -0.394, "band_gap_eV": 0.89, "least_direct_gap_eV": 0.89, "magnetic_order": "none"}, "structure": {"cell": {"a": 6.234, "c": 12.729}, "sites": [["Hg", "2a", 0, 0, 0], ["In", "4d", 0, 0.5, 0.25], ["Te", "8i", 0.2782, 0.2782, 0.1139]], "relaxed_in": "r²SCAN+D4", "starting_structure": "a guess, made by ordering Hg and In as in a defect stannite, in the cell of an entry of the Crystallography Open Database", "before_relaxation": {"space_group": "I-42m", "cell": {"a": 6.186, "c": 12.37}, "sites": [["Hg", "2a", 0, 0, 0], ["In", "4d", 0, 0.5, 0.25], ["Te", "8i", 0.273, 0.273, 0.113]]}}, "notes_on_the_results": {"notes": ["Relaxed HgIn₂Te₄: space group I-42m, 7 atoms in the primitive cell, 35.34 Å³ per atom, 6.31 g/cm³", "Neighbours: Hg has 4 Te at 2.85 Å [HgTe₄ tetrahedron, angles 105 to 119°]. In has 4 Te at 2.81 Å [InTe₄ tetrahedron, angles 104 to 112°]. Te has 2 In at 2.81 Å and 1 Hg at 2.85 Å.", "Formation energy: −0.394 eV per atom, from solid Hg (space group R-3m), fcc In (space group Fm-3m, not its usual form) and trigonal Te (space group P3_121).", "Magnetism: no moments survive from a start with parallel spins.", "Band gap (r²SCAN+D4): 0.89 eV, direct, at Γ. Spin–orbit coupling, which is left out, may narrow this gap. In our tests on 257 tellurides, pooled over methods from PBE and r²SCAN to hybrids and G₀W₀, it took 0.2 eV off the gap in the median, and up to 0.6."]}, "run_times": {"this_calculation": ["The learned potential PET-MAD, first guess at the structure, which DFT may not use (7 atoms): 16 s on 4 vCPUs (AMD EPYC).", "r²SCAN+D4 single point, 2 runs (7 atoms): 10 s (6×6×6 k-mesh) and 67 s (36 k-points, spin-polarised) on 4 vCPUs.", "r²SCAN+D4 relaxation, 2 runs (7 atoms): 25 s (147 k-points, 3 steps) and 77 s (75 k-points, 7 steps) on 4 vCPUs.", "r²SCAN+D4 single point with band energies, 4 runs (7 atoms, 5×5×5 k-mesh): from 10 s (bands at 11 k-points) to 22 s (bands at 61 k-points) on 4 vCPUs, summing to 62 s.", "Together these used 17 vCPU-minutes."]}}